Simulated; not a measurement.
{"material": "Ta(110) on Mo-ended MoB₂(0001) (rhombohedral MoB₂ structure)", "family": "metal films on ceramics with which they would react", "design": {"metal": "Ta(110)", "substrate": "MoB2(0001):Mo"}, "interface": "Ta(110) on Mo-ended MoB₂(0001) (rhombohedral MoB₂ structure)", "metal_structure": "bcc", "model": "A clean film on a clean face, at 0 K. It is strained to a common cell with at least six of its atoms to a layer, and never to a smaller one or a multiple of that, even where the two lattices match, so it usually meets the face at many different sites. The work of adhesion is the work to part them, or twice the metal's surface energy if that is less. The contact angle follows from it by the Young–Dupré equation.", "method": "r²SCAN+rVV10 with PAW at 450 eV, in the DFT code. The learned potential PET-MAD searched for the face's reconstruction and the film's placing, and DFT relaxed the lowest that it found, with the ceramic's lower half held and the film's outer layers rigid. There is no dipole correction. Each material's crystal and surface energy, and an insulator's band edges, were calculated once beforehand, and aren't among this design's timed runs.", "check_against_measurements": {"summary": "This method failed its check. On 45 pairs that would react, changes in the work of adhesion were 1.3 J/m² from those of liquid drops, mostly read at second hand, where 0.45 was allowed and predicting none gives 0.94. Under half of the large changes had the right sign. The drops' works were divided by 0.78, for temperature. A real drop lies on the products of its reaction, while this film lies on the unreacted crystal. The angle was not scored, and the height and any barrier are unchecked.", "properties": {}}, "known_limit": "The work to part is the strained film's, while the metal's surface energy is the unstrained one. The contact angle, the cap on the work of adhesion and any interface energy therefore mix the two, and may be biased where the strain changes the film's area by over 5%, as it does in this cell. The size of that bias wasn't calculated.", "warnings": ["This face's ending names its highest atoms, or an ionic crystal's highest cation, which needn't make up its whole outer plane."], "work_of_adhesion_J_per_m2": 5.39, "work_to_part_J_per_m2": 5.39, "work_to_part_before_sides_relax_J_per_m2": 5.61, "work_to_part_by_PET_MAD_J_per_m2": 5.05, "given_back_as_sides_relax_J_per_m2": {"film": 0.06, "ceramic": 0.16}, "contact_angle_degrees": 28, "metal_surface_energy_J_per_m2": 2.86, "ceramic_surface_energy_mean_of_both_faces_J_per_m2": 3.67, "first_layer_above_highest_ceramic_atom_angstrom": 2.35, "first_layer_to_nearest_ceramic_atom": {"Ta–B": {"least_angstrom": 3.96, "mean_angstrom": 4.03, "film_atoms": 9, "film_atoms_near_the_least": 9, "near_means_within_angstrom": 0.35}, "Ta–Mo": {"least_angstrom": 2.76, "mean_angstrom": 2.77, "film_atoms": 9, "film_atoms_near_the_least": 9, "near_means_within_angstrom": 0.35}}, "in_the_top_angstrom_of_a_cell_of_the_bare_face": "1 Mo", "area_angstrom2": 62.8, "film_principal_strains": [-0.0281, -0.0657], "angle_as_laid_between_film_shortest_in_plane_bond_and_face_shortest_repeat_degrees": 0.0, "k_mesh": [5, 2, 1], "crystals": ["MoB₂ is indexed in R-3m, with a = 3.010 Å, c = 20.848 Å, as DFT relaxed it. It started from the Materials Project's entry mp-2331, which PET-MAD relaxed first."], "structure_relaxed_by_PET_MAD": {"cell_angstrom": [[0.0, 5.213, 0.0], [-12.038, 0.0, 0.0], [0.0, 0.0, 32.983]], "elements": ["B", "B", "B", "B", "B", "B", "B", "B", "B", "B", "B", "B", "B", "B", "B", "B", "Mo", "Mo", "Mo", "Mo", "Mo", "Mo", "Mo", "Mo", "B", "B", "B", "B", "B", "B", "B", "B", "B", "B", "B", "B", "B", "B", "B", "B", "Mo", "Mo", "Mo", "Mo", "Mo", "Mo", "Mo", "Mo", "B", "B", "B", "B", "B", "B", "B", "B", "B", "B", "B", "B", "B", "B", "B", "B", "Mo", "Mo", "Mo", "Mo", "Mo", "Mo", "Mo", "Mo", "B", "B", "B", "B", "B", "B", "B", "B", "B", "B", "B", "B", "B", "B", "B", "B", "Mo", "Mo", "Mo", "Mo", "Mo", "Mo", "Mo", "Mo", "Ta", "Ta", "Ta", "Ta", "Ta", "Ta", "Ta", "Ta", "Ta", "Ta", "Ta", "Ta", "Ta", "Ta", "Ta", "Ta", "Ta", "Ta", "Ta", "Ta", "Ta", "Ta", "Ta", "Ta", "Ta", "Ta", "Ta", "Ta", "Ta", "Ta", "Ta", "Ta", "Ta", "Ta", "Ta", "Ta"], "positions_angstrom": [[-7.523, 0.872, 5.5], [-9.028, 3.478, 5.5], [-4.514, 0.872, 5.5], [-6.018, 3.478, 5.5], [-1.504, 0.872, 5.5], [-3.009, 3.478, 5.5], [-10.533, 0.872, 5.5], [-12.038, 3.478, 5.5], [-9.028, 0.003, 5.51], [-10.533, 2.61, 5.51], [-6.018, 0.003, 5.51], [-7.523, 2.61, 5.51], [-3.009, 0.003, 5.51], [-4.514, 2.61, 5.51], [-12.038, 0.003, 5.51], [-1.504, 2.61, 5.51], [-9.028, 1.74, 7.093], [-10.533, 4.346, 7.093], [-6.019, 1.74, 7.093], [-7.524, 4.346, 7.093], [-3.009, 1.74, 7.093], [-4.514, 4.346, 7.093], [-12.038, 1.74, 7.093], [-1.504, 4.346, 7.093], [-9.029, 0.001, 8.689], [-10.534, 2.608, 8.689], [-6.019, 0.001, 8.689], [-7.524, 2.608, 8.689], [-3.01, 0.001, 8.689], [-4.514, 2.608, 8.689], [0.0, 0.001, 8.689], [-1.505, 2.608, 8.689], [-9.028, 1.739, 9.286], [-10.532, 4.345, 9.286], [-6.018, 1.739, 9.286], [-7.523, 4.345, 9.286], [-3.008, 1.739, 9.286], [-4.513, 4.345, 9.286], [-12.037, 1.739, 9.286], [-1.504, 4.345, 9.286], [-9.029, 0.0, 10.894], [-10.534, 2.606, 10.894], [-6.019, 0.0, 10.894], [-7.524, 2.606, 10.894], [-3.01, 0.0, 10.894], [-4.514, 2.606, 10.894], [0.0, 0.0, 10.894], [-1.505, 2.606, 10.894], [-9.03, 1.734, 12.444], [-10.535, 4.338, 12.447], [-6.018, 1.741, 12.441], [-7.524, 4.344, 12.441], [-3.008, 1.738, 12.445], [-4.513, 4.348, 12.442], [-0.001, 1.732, 12.448], [-1.505, 4.341, 12.447], [-7.524, 0.869, 12.49], [-9.03, 3.472, 12.492], [-4.513, 0.873, 12.491], [-6.018, 3.479, 12.49], [-1.504, 0.866, 12.497], [-3.008, 3.477, 12.494], [-10.535, 0.862, 12.496], [-0.001, 3.469, 12.497], [-9.028, -0.008, 14.04], [-10.534, 2.59, 14.048], [-6.018, 0.013, 14.035], [-7.522, 2.61, 14.035], [-3.01, 0.007, 14.045], [-4.514, 2.621, 14.038], [-12.039, -0.016, 14.054], [-1.506, 2.6, 14.053], [-7.526, 0.88, 15.621], [-9.031, 3.458, 15.623], [-4.521, 0.904, 15.629], [-6.023, 3.509, 15.627], [-1.512, 0.858, 15.634], [-3.015, 3.491, 15.635], [-10.536, 0.832, 15.631], [-0.006, 3.441, 15.629], [-9.019, -0.022, 16.282], [-10.525, 2.55, 16.295], [-6.02, 0.05, 16.279], [-7.516, 2.625, 16.276], [-3.038, 0.031, 16.29], [-4.533, 2.661, 16.28], [-0.003, -0.064, 16.311], [-1.529, 2.583, 16.308], [-7.543, 0.913, 17.814], [-9.014, 3.434, 17.816], [-4.57, 1.007, 17.821], [-6.067, 3.592, 17.82], [-1.491, 0.804, 17.824], [-3.05, 3.535, 17.824], [-10.501, 0.752, 17.823], [0.038, 3.33, 17.824], [-4.277, 2.925, 20.258], [-2.922, 0.677, 20.22], [-1.57, 3.641, 20.201], [-6.93, 2.373, 20.196], [-5.597, 0.019, 20.224], [-9.589, 1.943, 20.188], [-8.255, 4.765, 20.187], [-12.246, 1.389, 20.251], [-10.918, 4.296, 20.22], [-3.572, 4.457, 22.692], [-2.236, 2.159, 22.694], [-0.904, -0.141, 22.687], [-6.252, 3.865, 22.673], [-4.913, 1.543, 22.684], [-8.926, 3.326, 22.668], [-7.59, 0.986, 22.67], [-11.599, 2.772, 22.678], [-10.263, 0.45, 22.67], [-4.244, 3.026, 25.152], [-2.906, 0.71, 25.152], [-1.569, 3.606, 25.152], [-6.919, 2.447, 25.152], [-5.582, 0.13, 25.152], [-9.594, 1.868, 25.152], [-8.257, 4.764, 25.152], [-12.27, 1.289, 25.152], [-10.932, 4.185, 25.152], [-3.575, 4.474, 27.483], [-2.238, 2.158, 27.483], [-0.9, -0.159, 27.483], [-6.25, 3.895, 27.483], [-4.913, 1.578, 27.483], [-8.926, 3.316, 27.483], [-7.588, 0.999, 27.483], [-11.601, 2.737, 27.483], [-10.263, 0.42, 27.483]]}, "structure_relaxed_by_DFT": {"cell_angstrom": [[0.0, 5.213, 0.0], [-12.038, 0.0, 0.0], [0.0, 0.0, 32.983]], "elements": ["B", "B", "B", "B", "B", "B", "B", "B", "B", "B", "B", "B", "B", "B", "B", "B", "Mo", "Mo", "Mo", "Mo", "Mo", "Mo", "Mo", "Mo", "B", "B", "B", "B", "B", "B", "B", "B", "B", "B", "B", "B", "B", "B", "B", "B", "Mo", "Mo", "Mo", "Mo", "Mo", "Mo", "Mo", "Mo", "B", "B", "B", "B", "B", "B", "B", "B", "B", "B", "B", "B", "B", "B", "B", "B", "Mo", "Mo", "Mo", "Mo", "Mo", "Mo", "Mo", "Mo", "B", "B", "B", "B", "B", "B", "B", "B", "B", "B", "B", "B", "B", "B", "B", "B", "Mo", "Mo", "Mo", "Mo", "Mo", "Mo", "Mo", "Mo", "Ta", "Ta", "Ta", "Ta", "Ta", "Ta", "Ta", "Ta", "Ta", "Ta", "Ta", "Ta", "Ta", "Ta", "Ta", "Ta", "Ta", "Ta", "Ta", "Ta", "Ta", "Ta", "Ta", "Ta", "Ta", "Ta", "Ta", "Ta", "Ta", "Ta", "Ta", "Ta", "Ta", "Ta", "Ta", "Ta"], "positions_angstrom": [[-7.523, 0.872, 5.5], [-9.028, 3.478, 5.5], [-4.514, 0.872, 5.5], [-6.018, 3.478, 5.5], [-1.504, 0.872, 5.5], [-3.009, 3.478, 5.5], [-10.533, 0.872, 5.5], [-12.038, 3.478, 5.5], [-9.028, 0.003, 5.51], [-10.533, 2.61, 5.51], [-6.018, 0.003, 5.51], [-7.523, 2.61, 5.51], [-3.009, 0.003, 5.51], [-4.514, 2.61, 5.51], [-12.038, 0.003, 5.51], [-1.504, 2.61, 5.51], [-9.028, 1.74, 7.093], [-10.533, 4.346, 7.093], [-6.019, 1.74, 7.093], [-7.524, 4.346, 7.093], [-3.009, 1.74, 7.093], [-4.514, 4.346, 7.093], [-12.038, 1.74, 7.093], [-1.504, 4.346, 7.093], [-9.029, 0.001, 8.689], [-10.534, 2.608, 8.689], [-6.019, 0.001, 8.689], [-7.524, 2.608, 8.689], [-3.01, 0.001, 8.689], [-4.514, 2.608, 8.689], [0.0, 0.001, 8.689], [-1.505, 2.608, 8.689], [-9.028, 1.739, 9.286], [-10.532, 4.345, 9.286], [-6.018, 1.739, 9.286], [-7.523, 4.345, 9.286], [-3.008, 1.739, 9.286], [-4.513, 4.345, 9.286], [-12.037, 1.739, 9.286], [-1.504, 4.345, 9.286], [-9.029, 0.0, 10.894], [-10.534, 2.606, 10.894], [-6.019, 0.0, 10.894], [-7.524, 2.606, 10.894], [-3.01, 0.0, 10.894], [-4.514, 2.606, 10.894], [0.0, 0.0, 10.894], [-1.505, 2.606, 10.894], [-9.03, 1.735, 12.438], [-10.536, 4.338, 12.443], [-6.018, 1.743, 12.436], [-7.523, 4.346, 12.436], [-3.009, 1.741, 12.443], [-4.512, 4.35, 12.439], [-0.002, 1.733, 12.447], [-1.506, 4.343, 12.447], [-7.524, 0.871, 12.481], [-9.03, 3.472, 12.482], [-4.513, 0.876, 12.489], [-6.018, 3.481, 12.484], [-1.506, 0.868, 12.492], [-3.009, 3.48, 12.492], [-10.536, 0.863, 12.487], [-0.002, 3.47, 12.491], [-9.027, -0.009, 14.034], [-10.533, 2.586, 14.042], [-6.02, 0.018, 14.033], [-7.523, 2.613, 14.03], [-3.013, 0.012, 14.056], [-4.517, 2.627, 14.044], [-12.04, -0.018, 14.05], [-1.509, 2.602, 14.056], [-7.531, 0.886, 15.643], [-9.033, 3.458, 15.646], [-4.528, 0.911, 15.661], [-6.03, 3.519, 15.652], [-1.508, 0.858, 15.668], [-3.016, 3.495, 15.668], [-10.536, 0.828, 15.659], [-0.002, 3.438, 15.667], [-9.014, -0.021, 16.269], [-10.52, 2.549, 16.29], [-6.023, 0.057, 16.269], [-7.515, 2.629, 16.261], [-3.044, 0.038, 16.298], [-4.537, 2.671, 16.282], [-0.002, -0.064, 16.31], [-1.532, 2.587, 16.313], [-7.559, 0.914, 17.822], [-9.01, 3.433, 17.826], [-4.582, 1.009, 17.833], [-6.097, 3.596, 17.83], [-1.49, 0.802, 17.844], [-3.047, 3.537, 17.847], [-10.485, 0.752, 17.841], [0.049, 3.332, 17.843], [-4.263, 2.961, 20.268], [-2.911, 0.714, 20.207], [-1.555, 3.636, 20.188], [-6.908, 2.365, 20.164], [-5.576, 0.02, 20.219], [-9.583, 1.951, 20.172], [-8.246, 4.766, 20.148], [-12.238, 1.364, 20.235], [-10.914, 4.293, 20.215], [-3.547, 4.446, 22.691], [-2.22, 2.163, 22.689], [-0.898, -0.125, 22.678], [-6.227, 3.861, 22.63], [-4.886, 1.531, 22.664], [-8.922, 3.33, 22.621], [-7.578, 0.988, 22.618], [-11.604, 2.785, 22.66], [-10.266, 0.458, 22.636], [-4.23, 3.027, 25.083], [-2.893, 0.71, 25.083], [-1.555, 3.606, 25.083], [-6.905, 2.448, 25.083], [-5.568, 0.131, 25.083], [-9.581, 1.869, 25.083], [-8.243, 4.765, 25.083], [-12.256, 1.29, 25.083], [-10.918, 4.186, 25.083], [-3.561, 4.475, 27.413], [-2.224, 2.158, 27.413], [-0.886, -0.158, 27.413], [-6.237, 3.896, 27.413], [-4.899, 1.579, 27.413], [-8.912, 3.317, 27.413], [-7.574, 1.0, 27.413], [-11.587, 2.738, 27.413], [-10.249, 0.421, 27.413]]}, "notes_on_the_results": {"warnings": ["By PET-MAD's energies of known phases, these two would react, by 0.43 eV an atom. This is their contact before any new phase has grown."]}, "run_times": ["search of a film's placings with PET-MAD (132 atoms): 49 s on 16 vCPUs (Intel Xeon).", "r²SCAN+rVV10 relaxation of a slab, 5 runs (36 to 132 atoms): 50 to 149 s each on 16 vCPUs (AMD EPYC, Intel Xeon)."]}